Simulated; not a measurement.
{"material": "amorphous Fe₅₉Co₂₁Hf₂₀", "nominal_atomic_percent": {"Co": 21.0, "Fe": 59.0, "Hf": 20.0}, "how_its_cells_were_made": "The learned potential PET-OMat-S 1.0 cooled 4 melts of about 100 atoms (starting temperature 1700 to 1900 K) at 14 to 40 K/ps, with its pressure corrected to DFT's, to 45% of their starting temperature, and then to 300 K in a few ps. VASP, in r²SCAN at one k-point, with collinear spin from a ferromagnetic start, then relaxed each glass's atoms and volume at 0 K. So fast a quench leaves more disorder than a real glass has, and the composition may really crystallise or unmix.", "cell": "Number 4 of 4. One cell's values scatter about the glass's.", "atoms_in_the_cell": {"Co": 22, "Fe": 60, "Hf": 20}, "structure": {"method": "A learned potential's quench, relaxed in r²SCAN by VASP.", "cubic_cell_side_angstrom": 11.134, "positions_angstrom": {"Co": [[10.47, 4.58, 3.91], [3.89, 1.88, 10.37], [11.13, 9.08, 9.64], [4.01, 7.07, 6.16], [3.3, 2.66, 7.75], [2.08, 4.66, 8.65], [3.23, 10.74, 10.72], [10.26, 2.29, 4.83], [10.12, 1.64, 9.78], [4.61, 10.85, 3.69], [4.38, 0.9, 1.57], [8.65, 8.41, 3.26], [11.11, 7.83, 7.42], [2.61, 10.31, 4.88], [9.43, 9.38, 7.93], [9.36, 3.37, 0.14], [7.3, 4.83, 6.05], [9.31, 5.52, 10.21], [1.15, 2.99, 3.29], [0.14, 9.61, 3.8], [6.66, 9.62, 3.72], [5.18, 9.73, 1.6]], "Fe": [[3.97, 0.99, 5.72], [0.88, 0.8, 4.73], [3.89, 0.51, 8.39], [6.6, 0.62, 2.28], [10.02, 2.7, 2.5], [10.75, 5.19, 7.82], [10.93, 6.17, 5.6], [6.42, 8.2, 8.02], [5.7, 2.54, 0.59], [1.53, 7.44, 1.8], [6.06, 8.23, 10.62], [10.68, 6.92, 3.21], [4.3, 8.41, 3.7], [7.64, 6.66, 0.49], [2.03, 8.67, 10.82], [8.49, 0.75, 8.24], [11.08, 0.01, 8.32], [5.63, 0.04, 10.85], [9.81, 8.35, 5.28], [1.9, 5.19, 4.0], [8.82, 5.02, 1.96], [0.39, 0.69, 2.37], [6.55, 7.53, 5.33], [5.24, 5.85, 0.3], [0.78, 11.06, 10.83], [9.93, 6.96, 0.81], [2.87, 1.36, 3.38], [2.84, 5.84, 0.09], [6.28, 4.62, 2.11], [5.77, 5.92, 7.27], [10.45, 2.25, 7.47], [0.31, 2.39, 0.48], [6.38, 0.7, 4.9], [8.14, 1.8, 6.18], [3.59, 4.83, 6.77], [9.42, 10.54, 10.16], [7.77, 1.32, 10.65], [9.56, 0.8, 0.98], [8.72, 8.06, 9.85], [6.84, 6.15, 9.42], [9.48, 4.18, 6.12], [3.31, 3.18, 4.84], [9.96, 0.22, 6.15], [4.63, 9.54, 9.23], [3.53, 6.38, 2.52], [3.98, 7.94, 0.77], [1.54, 1.7, 9.29], [1.82, 6.44, 7.11], [7.19, 4.23, 10.96], [2.27, 1.43, 0.93], [6.05, 0.27, 7.42], [6.08, 1.85, 9.13], [7.17, 10.14, 9.26], [1.81, 0.79, 6.92], [5.23, 2.35, 3.53], [11.09, 3.83, 9.64], [2.27, 3.59, 10.64], [0.53, 9.81, 6.13], [7.79, 2.54, 1.64], [8.45, 6.13, 4.38]], "Hf": [[2.11, 9.39, 8.21], [8.21, 3.65, 8.54], [2.48, 10.0, 2.17], [4.66, 9.5, 6.28], [5.62, 2.95, 6.51], [5.04, 5.31, 4.47], [8.62, 6.73, 7.29], [3.94, 7.01, 8.98], [4.8, 4.16, 9.42], [7.75, 9.85, 6.17], [10.71, 9.32, 1.31], [1.84, 7.84, 4.77], [0.65, 6.65, 9.79], [1.11, 3.66, 6.14], [7.8, 3.33, 4.05], [6.27, 7.31, 2.47], [9.03, 0.08, 3.57], [0.5, 4.9, 1.4], [7.74, 9.69, 0.96], [3.56, 3.73, 1.89]]}}, "density": {"method": "The volume that VASP's r²SCAN gave after the learned potential's quench.", "known_error": "Against 31 measured amorphous metals it was 3% high on average, and its root-mean-square error in a change was 9%.", "g_per_cm3": 9.89}}